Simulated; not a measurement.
{"formula": "TaVO4", "space_group": "Cmmm", "property": "orbital make-up of the electronic states", "method": {"name": "r²SCAN+U (U = 1 eV on V), with Löwdin's projections of the states", "program": "our DFT code", "known_error": "In our tests on eleven compounds of Cr to Ni, VASP's U, which acts on other orbitals than our DFT code's, gave the d states 1 to 9 points more of the valence edge, in one made the lowest empty state another band's, and moved the d states' centre up by up to 0.4 eV and the anion's p down by up to 0.6 in the five where those were compared, while another choice of orbitals often changes a share by 10 to 60% of itself."}, "notes": ["Our DFT code projects the states on free atoms' orbitals, made orthogonal by Löwdin's method, and our own script averages over energy, so counts and shares are approximate.", "A shell's centre is the mean energy of the middle 80% of its filled states, over all its element's atoms, and its marks are the means around their 10% and 90% points. Its count includes its share of the bonds, so a formally empty shell has one too.", "What a shell has below the lowest energy that is counted, as in the 2s bands of N, O and F, is left out, so its count can be short.", "Energies are from the valence-band top, and states are counted down to −12 eV. A shell may have gaps between its marks, so its centre is a mean and needn't be a level. Weight in a distant band can pull a mark far out, and the centre too.", "The U lowers the filled states of the shell that it acts on and raises the empty ones, so these figures depend on its size.", "The shares of the highest filled and the lowest empty state are means over any states that are degenerate with them. Those within 0.3 eV can differ, since a flatter band nearby can outweigh that state.", "The rest of the states lies in shells that aren't named, such as most elements' outer s, or in no orbital, as between the atoms. Most metals' empty p shells aren't projected on, so their neighbours' counts and shares take in part of that weight.", "These states are calculated without spin–orbit coupling, which would split Ta 5d.", "The remaining notes are on the crystal's structure and ground state.", "In our tests on oxides, the gap in r²SCAN with a U missed measured ones by 0.5 eV on average, and was about as often too wide as too narrow.", "r²SCAN+U can choose the wrong magnetic order, or give one to a crystal that really has none.", "With a U, an order of the d orbitals can distort a crystal far more than it really does."], "caution": "The crystal's structure or ground state is in some doubt; see the notes after the results.", "values": {"filled_shells": {"Ta 5d": {"electrons_per_atom": 2.3, "centre_eV": -5.87, "lower_mark_eV": -7.2, "upper_mark_eV": -3.3}, "V 3d": {"electrons_per_atom": 3.0, "centre_eV": -2.38, "lower_mark_eV": -6.2, "upper_mark_eV": -0.2}, "O 2p": {"electrons_per_atom": 4.9, "centre_eV": -4.47, "lower_mark_eV": -6.7, "upper_mark_eV": -2.6}}, "shares_within_0.3_eV_of_the_valence_band_top_percent": {"V 3d": 68, "O 2p": 25, "Ta 5d": 6, "the rest": 1}, "shares_within_0.3_eV_of_the_conduction_band_bottom_percent": {"V 3d": 64, "Ta 5d": 26, "O 2p": 8, "the rest": 3}, "shares_of_the_highest_filled_state_percent": {"V 3d": 59, "O 2p": 31, "Ta 5d": 9, "the rest": 1}, "shares_of_the_lowest_empty_state_percent": {"Ta 5d": 67, "V 3d": 18, "O 2p": 7, "the rest": 8}}, "structure": {"cell": {"a": 6.534, "b": 6.668, "c": 3.062}, "sites": [["Ta", "2a", 0, 0, 0], ["V", "2c", 0.5, 0, 0.5], ["O", "4g", 0.3003, 0, 0], ["O", "4j", 0, 0.193, 0.5]], "relaxed_in": "r²SCAN+U (U = 1 eV on V)", "starting_structure": "a calculated one from the Materials Project"}, "ground_state": {"method": "r²SCAN+U", "program": "our DFT code", "energy_above_hull_meV_per_atom": 39, "magnetic_order": "antiferromagnetic"}, "notes_on_the_results": {"notes": ["The remaining notes are on the crystal's structure and ground state.", "The crystal's relaxation began in space group C2/m with 24 atoms in the primitive cell, and ended within 0.03 Å of the higher symmetry of space group Cmmm.", "The crystal lies 39 meV per atom above another structure of this formula, one from the Materials Project in space group I4_1md.", "The electrons with a U may settle in several states, and this is the lowest that a search found in this cell."]}, "run_times": {"this_property": ["Our DFT code, r²SCAN+U single point with density of states (48 atoms, 45 k-points, 396-point k-mesh for the density of states, spin-polarised): 4.9 min on 16 vCPUs (AMD EPYC)."]}}